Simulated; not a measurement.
{"formula": "BiMg2VO6", "space_group": "Cmcm", "property": "large polarons", "method": {"name": "r²SCAN, by Fröhlich's model and Feynman's solution of it, from the band masses, the Born charges and the vibrations at Γ", "program": "dft", "known_error": "In our tests on six simple semiconductors and halides, the electrons' coupling lay within 20% of the value that follows from measurements in five (listed by Devreese, arXiv:cond-mat/0004497) and was half of it in CuCl (whose measured phonon we took from memory), and holes, edges of d or f bands and compounds of Pb, Bi or Po weren't tested."}, "notes": ["Spin–orbit coupling is left out. Where the edge is made of the p, d or f levels of Bi, it can change a mass severalfold, and the other values change with the mass.", "Masses are in electron masses, at the polar phonons' energy from each band edge, and α is the Fröhlich coupling. The model leaves out short-range forces, which can trap a carrier whatever its α.", "Here k is in the reciprocal vectors of the cell that is given.", "The remaining notes are on the crystal's structure and ground state.", "With spin–orbit coupling a gap in r²SCAN is usually too narrow, so it needn't be nearer the real one than the gap without."], "caution": "Some of these results are doubtful; see the notes after them.", "values": {"electron_frohlich_coupling": null, "electron_polaron_binding_meV": null, "electron_polaron_mass_m_e": null, "hole_frohlich_coupling": null, "hole_polaron_binding_meV": null, "hole_polaron_mass_m_e": null, "mean_longitudinal_polar_phonon_meV": null}, "structure": {"cell": {"a": 7.909, "b": 12.312, "c": 5.448}, "sites": [["Bi", "4c", 0, 0.0921, 0.25], ["Mg", "8g", 0.1918, 0.4114, 0.25], ["V", "4c", 0, 0.6981, 0.25], ["O", "8e", 0.1693, 0, 0], ["O", "8f", 0, 0.3838, 0.0084], ["O", "8g", 0.1744, 0.7761, 0.25]], "relaxed_in": "r²SCAN", "starting_structure": "a calculated one from the Materials Project"}, "ground_state": {"method": "r²SCAN", "program": "dft", "energy_above_hull_meV_per_atom": 6, "magnetic_order": "none"}, "notes_on_the_results": {"notes": ["A vibration at Γ is too near zero to tell whether the crystal would distort. It lies at 26i cm⁻¹, and its kinetic energy is 72% O, 14% Bi and 10% Mg.", "ε∞ is 3.73. What follows is for the undistorted crystal, and leaves out any vibration that stays imaginary with the long wave's own field. By the others, 1/ε∞ − 1/ε₀, as a mean over directions, is 0.188. The longitudinal polar modes that screen most lie between 10 and 118 meV. One mean stands for them only roughly. Of all this, only ε∞ counts as a value.", "Electrons, at a point near k = (0.46, 0, 0): the conductivity mass is 1.4, and α uses ⟨√m⟩² = 1.7. Summed over the polar modes, α is 4.66, and with a mean phonon of 45 meV the length √(ħ/2mω) is 7.0 Å. The polaron is bound by 226 meV, and its mass is 9.1. With the band's anisotropy, the coupling is taken to add to the polaron's mass as α = 5.88 would in a round band. By direction and band, the masses run from about 0.78 to 7.1 or more, so one mass stands for them only roughly. The polaron's mass is unsure, since at so strong a coupling it rises steeply with any error in α, and the carrier may trap itself. None of these numbers for the electrons counts as a value, since the crystal may distort.", "Holes, at the zone-boundary point k = (0, 1, 0): the conductivity mass is 2.3, and α uses ⟨√m⟩² = 3.1. Summed over the polar modes, α is 6.76, and with a mean phonon of 43 meV the length √(ħ/2mω) is 5.3 Å. The polaron is bound by 332 meV, and its mass is 140. With the band's anisotropy, the coupling is taken to add to the polaron's mass as α = 9.01 would in a round band. By direction and band, the masses run from about 1.1 to 18 or more, so one mass stands for them only roughly. The polaron's binding and mass are unsure, since so strongly coupled a carrier may well trap itself and hop, which a large polaron's model doesn't describe. None of these numbers for the holes counts as a value, since the crystal may distort.", "The remaining notes are on the crystal's structure and ground state.", "Without spin–orbit coupling, a wide gap in r²SCAN of an oxide of Bi is typically within about 10% of the measured edge of absorption."]}, "run_times": {"this_property": ["r²SCAN DFPT Γ-point phonons, permittivity and Born charges with their ground state (20 atoms, 48 k-points, further k-points of its own for the field's response): 43 s on 16 vCPUs (AMD EPYC).", "r²SCAN single point with band energies, 2 runs (20 atoms, 48 k-points): 9 s (bands at 56 k-points) and 10 s (bands at 98 k-points) on 16 vCPUs (AMD EPYC).", "Together these used 17 vCPU-minutes."]}}